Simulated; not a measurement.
{"material": "amorphous SiO₂/largely crystalline HfO₂ with an oxide layer of 75% Tb and 25% Ti", "family": "dipole layers between amorphous silica and largely crystalline hafnia", "design": {"dopant": "Ti", "codopant": "Tb", "share": 75}, "added_cations_1e14_per_cm2": {"Tb": 5.44, "Ti": 1.81}, "method": "Learned potentials made this structure. NEP89 quenched the two films, and PET-MAD relaxed them, and then, with every mass set to 25 u, melted the middle of the stack at 5000 K, held it at 3200 K for 4.5 ps, cooled it to 1400 K in 9 ps and then to 100 K, and relaxed it. r²SCAN in our DFT code at 500 eV (PAW, Γ point, dipole correction) then relaxed it for up to 12 steps, towards 0.12 eV/Å. Atoms tagged 0 stayed where the potentials put them, and those tagged 2 moved as one body. The undoped stacks' and crystalline oxides' values were calculated beforehand in our DFT code, with the same PAW files. A threshold shift is the vacuum step of a blank, which is the same stack with a layer of HfO₂, less this stack's. The learned potential is poor for open 4f shells, so it melted Y in place of Tb, and only the DFT relaxation tells the two apart. There Tb is trivalent, with its 4f electrons held in the core, so their levels are left out of the gap.", "check_against_measurements": "This method missed its check: for six elements, differences between mean shifts were 0.32 V off, where 0.25 was allowed and predicting no change gives 0.44. That supports a large change's direction, and not its size. The other quantities are unchecked. No measured shift was compared for Tb. Measured with Ti alone, in other stacks: about +0.25 V for 1 nm of its oxide (Maeng et al., Applied Physics Letters 96, 082905, 2010).", "limits": "There is no silicon channel, gate metal or fixed charge, and the layer was put at the interface by hand. The potentials have no explicit long-range electrostatics. PET-MAD's energies favour large dipoles more than r²SCAN's do, so it probably exaggerates differences between layers. The slab's free faces can set its gap. The melt's height is fixed by an assumed volume for each oxide, which the added thickness mostly repeats.", "note": "This is one small glass. Its step scatters from glass to glass by 0.6 to 1.2 V, depending on the layer, so only the mean of many is a prediction. A state's shares are as our DFT code divides it among the atoms, and another division would give other shares.", "caution": "Some of these results are doubtful; see the notes after them.", "zero_of_the_shifts": "The blank only adds HfO₂ to HfO₂, which should shift nothing, yet its vacuum step lies 0.26 ± 0.05 V from that of the stack with no layer, for an unknown cause. So the zero of these shifts is unsure by about that much, and those from the blank were mostly more negative than the measured ones. This layer's mean shift is negative from the blank and positive from the stack with no layer, so the calculation doesn't show which way it moves a threshold.", "threshold_shift_of_all_cells_V": {"mean": -0.257, "standard_error": 0.068, "cells": 128, "mean_from_the_stack_with_no_layer": 0.008}, "r2SCAN": {"vacuum_step_hafnia_less_silica_eV": -1.459, "slab_gap_eV": 3.616, "highest_filled_state_shares": {"O": 0.95, "Si": 0.02, "Hf": 0.01, "Tb": 0.01, "Ti": 0.01}, "lowest_empty_state_shares": {"O": 0.26, "Si": 0.0, "Hf": 0.14, "Tb": 0.02, "Ti": 0.58}, "threshold_shift_V": 0.453, "largest_force_left_eV_per_angstrom": 0.062, "dopants": {"Tb": {"effective_coordination_number": 5.63, "oxygen_bond_angstrom": 2.288, "share_of_its_oxygens_on_Si": 0.44, "share_of_its_oxygens_on_Hf": 0.63}, "Ti": {"effective_coordination_number": 4.24, "oxygen_bond_angstrom": 1.861, "share_of_its_oxygens_on_Si": 0.33, "share_of_its_oxygens_on_Hf": 0.56}}, "Si_O_Si_bridges": 40, "oxygens_on_one_Si": 16, "O_O_bonds": 0}, "structure_from_the_learned_potentials": {"cell_angstrom": [10.5, 10.5, 29.0], "elements": "O Si O Si O O O O O O Si O Si O O O O Si O Si O O O Si O O Si O O O O Si Si Si O O Si O Si O O O O O O O Si Si Si O Si O Si Si O Si O O O O Si O Si Si O O O O O O Si O O Hf O O Hf Hf Hf Hf O Hf O O Hf O Hf Hf Hf Hf O Hf O O O Hf O O Hf Hf O O O O O O O O O O O Hf Hf O O O O O Hf O Hf Hf O Hf Hf O O O Hf O O O O O O O Hf O O O O O O O Tb O Ti O Ti Tb O O O O O Tb O Tb Tb Tb O O O O O", "tags": "011100111010010010100100011001100000111000110001110100000111101111111011211212222112122221111221122112222122121211212221211211122221121111121211111111111111111111111", "positions_angstrom": [[3.092, 1.121, 7.537], [2.42, 0.837, 13.3], [5.15, 5.652, 9.967], [6.061, 9.668, 10.725], [2.183, 6.984, 5.746], [3.866, 6.94, 7.786], [0.502, 2.207, 9.36], [0.819, 1.099, 13.288], [9.473, 5.921, 15.506], [9.058, 6.115, 8.455], [2.954, 9.585, 10.73], [5.565, 9.463, 7.378], [1.804, 0.98, 8.502], [0.143, 6.599, 10.483], [3.583, 2.873, 5.723], [0.832, 9.074, 6.384], [4.313, 4.207, 14.381], [8.568, 6.41, 6.944], [2.302, 0.252, 9.788], [7.041, 9.083, 7.94], [3.903, 4.361, 8.02], [2.811, 8.375, 15.98], [1.005, 6.893, 8.057], [4.42, 4.039, 6.506], [9.868, 6.897, 6.055], [6.571, 9.269, 12.16], [6.94, 2.042, 11.173], [9.535, 0.22, 5.376], [8.294, 2.97, 8.005], [2.75, 6.384, 18.186], [2.846, 10.192, 12.218], [8.001, 0.454, 5.909], [0.483, 0.132, 6.111], [3.167, 1.306, 5.932], [6.786, 10.088, 5.171], [8.024, 4.979, 6.322], [5.241, 4.633, 11.244], [8.153, 6.202, 11.05], [9.323, 5.794, 10.008], [7.524, 7.674, 7.186], [7.779, 2.079, 5.73], [0.487, 0.898, 7.558], [6.961, 8.968, 9.53], [10.499, 1.214, 16.714], [7.997, 10.326, 7.438], [5.934, 3.531, 6.712], [3.774, 6.914, 6.142], [9.436, 2.775, 9.33], [3.178, 3.785, 13.294], [2.037, 8.332, 10.282], [7.532, 3.424, 6.654], [1.637, 4.109, 13.69], [3.947, 5.738, 8.893], [5.308, 9.598, 5.781], [4.627, 8.132, 5.43], [0.841, 7.464, 6.533], [4.285, 0.281, 5.364], [8.522, 2.04, 10.573], [4.496, 9.281, 10.403], [6.175, 0.789, 10.525], [2.253, 7.583, 14.615], [4.343, 5.45, 5.678], [1.455, 6.964, 9.636], [7.765, 5.702, 12.563], [9.621, 4.221, 10.028], [1.152, 8.586, 13.944], [3.774, 4.325, 11.845], [2.599, 5.843, 9.769], [1.507, 6.312, 15.291], [1.712, 0.873, 5.299], [9.265, 2.305, 16.38], [6.112, 5.282, 12.479], [3.814, 3.072, 21.822], [6.769, 8.321, 18.298], [7.907, 10.066, 18.24], [9.014, 8.318, 23.777], [4.194, 9.937, 15.969], [10.311, 3.067, 23.405], [2.4, 8.32, 22.304], [5.063, 3.068, 23.407], [6.535, 10.068, 22.015], [0.359, 10.124, 14.926], [5.545, 3.173, 18.043], [9.064, 6.567, 21.819], [9.18, 10.268, 19.72], [9.014, 1.32, 23.777], [10.311, 6.567, 23.405], [10.312, 10.067, 23.406], [7.648, 1.318, 22.301], [1.508, 4.87, 18.52], [8.821, 3.139, 17.752], [4.143, 3.081, 19.644], [5.16, 1.206, 15.881], [9.063, 10.066, 21.82], [3.765, 8.32, 23.78], [6.416, 4.996, 17.954], [2.586, 1.116, 20.181], [3.765, 4.824, 23.781], [2.399, 4.821, 22.305], [4.102, 6.642, 19.681], [7.775, 1.76, 15.982], [0.955, 4.818, 23.827], [3.765, 1.321, 23.78], [9.015, 4.819, 23.778], [1.286, 6.57, 22.016], [5.408, 6.73, 17.922], [9.065, 3.068, 21.819], [6.208, 8.317, 23.825], [7.68, 8.141, 16.331], [6.536, 3.067, 22.016], [5.093, 1.244, 19.667], [5.062, 10.067, 23.406], [1.427, 1.155, 18.472], [5.36, 8.354, 19.908], [6.207, 1.317, 23.828], [7.99, 6.452, 18.12], [1.286, 3.068, 22.018], [1.286, 10.07, 22.017], [7.649, 4.818, 22.302], [7.886, 1.42, 20.15], [2.398, 1.319, 22.305], [9.186, 6.342, 19.74], [0.025, 6.743, 18.264], [7.648, 8.318, 22.302], [4.057, 10.019, 19.659], [2.7, 4.824, 20.227], [0.414, 9.81, 18.924], [3.814, 10.069, 21.822], [5.062, 6.567, 23.405], [6.535, 6.567, 22.015], [3.814, 6.571, 21.821], [10.427, 4.658, 19.793], [9.756, 3.123, 15.06], [0.957, 8.318, 23.829], [9.125, 10.488, 14.141], [10.395, 1.615, 19.683], [9.055, 3.081, 19.74], [7.846, 4.79, 20.081], [2.73, 8.339, 20.06], [0.957, 1.317, 23.829], [0.905, 4.202, 16.748], [6.207, 4.817, 23.827], [5.305, 9.704, 17.761], [6.372, 4.829, 15.973], [7.406, 9.063, 14.094], [3.342, 2.144, 13.099], [0.515, 4.807, 15.138], [3.484, 7.052, 13.754], [9.249, 7.226, 16.63], [1.62, 8.279, 17.869], [8.254, 8.267, 20.042], [8.639, 4.422, 12.949], [2.855, 10.3, 17.877], [6.097, 3.355, 10.727], [2.584, 0.271, 14.835], [6.066, 2.865, 14.833], [10.403, 8.686, 16.345], [9.39, 2.314, 13.052], [6.448, 1.191, 17.785], [5.346, 6.365, 14.539], [5.401, 8.783, 14.96], [2.503, 2.991, 18.392], [7.114, 2.02, 12.802], [5.165, 4.904, 19.726], [7.506, 6.896, 13.637]]}, "structure_after_r2SCAN": {"cell_angstrom": [10.5, 10.5, 29.0], "elements": "O Si O Si O O O O O O Si O Si O O O O Si O Si O O O Si O O Si O O O O Si Si Si O O Si O Si O O O O O O O Si Si Si O Si O Si Si O Si O O O O Si O Si Si O O O O O O Si O O Hf O O Hf Hf Hf Hf O Hf O O Hf O Hf Hf Hf Hf O Hf O O O Hf O O Hf Hf O O O O O O O O O O O Hf Hf O O O O O Hf O Hf Hf O Hf Hf O O O Hf O O O O O O O Hf O O O O O O O Tb O Ti O Ti Tb O O O O O Tb O Tb Tb Tb O O O O O", "tags": "011100111010010010100100011001100000111000110001110100000111101111111011211212222112122221111221122112222122121211212221211211122221121111121211111111111111111111111", "positions_angstrom": [[3.092, 1.121, 7.537], [2.617, 0.662, 13.141], [5.204, 5.625, 9.91], [6.052, 9.584, 10.6], [2.183, 6.984, 5.746], [3.866, 6.94, 7.786], [0.614, 2.178, 9.334], [1.026, 0.89, 13.0], [9.602, 5.528, 15.132], [9.058, 6.115, 8.455], [3.035, 9.487, 10.595], [5.565, 9.463, 7.378], [1.804, 0.98, 8.502], [0.152, 6.529, 10.486], [3.583, 2.873, 5.723], [0.832, 9.074, 6.384], [4.365, 4.036, 14.216], [8.568, 6.41, 6.944], [2.332, 0.187, 9.746], [7.041, 9.083, 7.94], [3.903, 4.361, 8.02], [3.022, 8.023, 15.527], [1.005, 6.893, 8.057], [4.42, 4.039, 6.506], [9.868, 6.897, 6.055], [6.507, 9.24, 12.061], [7.002, 1.917, 10.914], [9.535, 0.22, 5.376], [8.294, 2.97, 8.005], [3.043, 5.95, 17.732], [3.139, 10.039, 12.098], [8.001, 0.454, 5.909], [0.483, 0.132, 6.111], [3.167, 1.306, 5.932], [6.786, 10.088, 5.171], [8.024, 4.979, 6.322], [5.36, 4.473, 11.054], [8.145, 6.036, 10.952], [9.364, 5.708, 9.961], [7.524, 7.674, 7.186], [7.779, 2.079, 5.73], [0.487, 0.898, 7.558], [7.05, 8.877, 9.512], [10.673, 0.852, 16.323], [7.997, 10.326, 7.438], [5.934, 3.531, 6.712], [3.774, 6.914, 6.142], [9.513, 2.721, 9.23], [3.321, 3.586, 13.068], [2.029, 8.285, 10.251], [7.532, 3.424, 6.654], [1.743, 3.847, 13.307], [3.947, 5.738, 8.893], [5.308, 9.598, 5.781], [4.627, 8.132, 5.43], [0.841, 7.464, 6.533], [4.285, 0.281, 5.364], [8.605, 1.881, 10.378], [4.541, 9.135, 10.163], [6.172, 0.692, 10.3], [2.414, 7.261, 14.168], [4.343, 5.45, 5.678], [1.453, 6.919, 9.63], [7.848, 5.427, 12.434], [9.718, 4.146, 9.937], [1.347, 8.31, 13.517], [3.91, 4.04, 11.602], [2.611, 5.813, 9.778], [1.611, 6.046, 14.9], [1.712, 0.873, 5.299], [9.436, 1.928, 15.973], [6.216, 4.957, 12.37], [4.139, 2.643, 21.39], [7.04, 7.922, 17.914], [8.198, 9.651, 17.823], [9.34, 7.889, 23.345], [4.362, 9.618, 15.672], [10.636, 2.638, 22.973], [2.725, 7.89, 21.872], [5.388, 2.638, 22.974], [6.86, 9.638, 21.582], [0.535, 9.805, 14.547], [5.79, 2.776, 17.628], [9.389, 6.138, 21.387], [9.472, 9.855, 19.289], [9.339, 0.891, 23.344], [10.636, 6.138, 22.972], [10.638, 9.637, 22.974], [7.973, 0.888, 21.869], [1.802, 4.446, 18.083], [8.951, 2.747, 17.344], [4.424, 2.675, 19.21], [5.357, 0.835, 15.535], [9.388, 9.637, 21.387], [4.09, 7.891, 23.348], [6.711, 4.581, 17.56], [2.858, 0.702, 19.746], [4.09, 4.395, 23.349], [2.724, 4.392, 21.873], [4.388, 6.221, 19.241], [7.973, 1.365, 15.519], [1.28, 4.389, 23.395], [4.09, 0.892, 23.347], [9.34, 4.39, 23.345], [1.611, 6.14, 21.584], [5.685, 6.326, 17.476], [9.39, 2.639, 21.386], [6.533, 7.888, 23.393], [7.902, 7.769, 15.987], [6.862, 2.638, 21.584], [5.364, 0.84, 19.267], [5.388, 9.638, 22.974], [1.704, 0.753, 18.04], [5.641, 7.921, 19.515], [6.532, 0.888, 23.395], [8.258, 6.052, 17.725], [1.611, 2.639, 21.585], [1.611, 9.64, 21.585], [7.974, 4.388, 21.869], [8.175, 0.996, 19.726], [2.723, 0.89, 21.873], [9.476, 5.92, 19.31], [0.288, 6.342, 17.84], [7.973, 7.889, 21.87], [4.345, 9.602, 19.248], [2.999, 4.398, 19.792], [0.707, 9.413, 18.503], [4.139, 9.64, 21.389], [5.387, 6.138, 22.973], [6.86, 6.138, 21.582], [4.14, 6.141, 21.389], [10.707, 4.224, 19.329], [9.953, 2.806, 14.718], [1.282, 7.889, 23.397], [9.333, 10.208, 13.718], [10.674, 1.222, 19.222], [9.328, 2.663, 19.318], [8.14, 4.37, 19.668], [3.016, 7.909, 19.63], [1.282, 0.888, 23.397], [1.153, 3.826, 16.333], [6.532, 4.387, 23.395], [5.57, 9.324, 17.409], [6.619, 4.436, 15.61], [7.555, 8.819, 13.846], [3.584, 1.945, 13.018], [0.671, 4.483, 14.764], [3.643, 6.706, 13.328], [9.484, 6.862, 16.234], [1.879, 7.85, 17.424], [8.54, 7.853, 19.63], [8.776, 4.17, 12.727], [3.124, 9.873, 17.482], [6.241, 3.263, 10.426], [2.689, 0.03, 14.657], [6.122, 2.569, 14.465], [10.613, 8.341, 15.942], [9.517, 2.009, 12.726], [6.732, 0.802, 17.384], [5.461, 6.122, 14.412], [5.58, 8.43, 14.734], [2.779, 2.576, 17.952], [7.187, 1.843, 12.528], [5.464, 4.501, 19.317], [7.587, 6.644, 13.471]]}, "notes_on_the_results": {"known_limit": "Where our DFT code holds a lanthanide's 4f shell in the core, it uses pslibrary's PAW files with an added f projector. That projector was set by agreement with VASP, so a repeat in VASP isn't wholly independent. "}, "run_times": ["melt and quench of 2 cells with the learned potential PET-MAD, 64 runs (165 atoms): 2,053 to 5,616 s each on 4 vCPUs (AMD EPYC, Intel Xeon).", "r²SCAN relaxation in our DFT code, 128 runs (165 atoms): 130 to 933 s each on 16 vCPUs (AMD EPYC, Intel Xeon).", "HSE06 single point in our DFT code, 4 runs (165 atoms): 661 to 766 s each on 16 vCPUs (AMD EPYC)."]}